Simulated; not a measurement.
{"formula": "RuRhPdPt", "space_group": "P4mm", "property": "electric field gradients and quadrupole couplings", "method": {"name": "r²SCAN", "program": "our DFT code", "known_error": "These runs use's own PAW data, which differ from the ground state's."}, "notes": ["The gradients are for atoms at rest. Vzz is the tensor's principal value of largest size. A coupling is the size of eQVzz/h, for the isotope's tabulated quadrupole moment Q (Stone, IAEA, INDC(NDS)-0833, 2021).", "Spin–orbit coupling is left out, which can move the gradients at and beside Pt. In our tests it moved some heavy elements' by next to nothing, and Bi's in Bi₂Se₃ by over half.", "We haven't compared a gradient at Pt with measurement, so the known error doesn't cover it."], "caution": "Some of these results are doubtful; see the notes after them.", "values": {"sites": {"Ru": {"Vzz_1e21_V_per_m2": -1.63, "asymmetry": 0.0, "isotope": "101Ru", "quadrupole_coupling_size_MHz": 18.1, "highest_NQR_line_MHz": 5.43}, "Rh": {"Vzz_1e21_V_per_m2": -1.05, "asymmetry": 0.0}, "Pd": {"Vzz_1e21_V_per_m2": 1.61, "asymmetry": 0.0, "isotope": "105Pd", "quadrupole_coupling_size_MHz": 25.7, "highest_NQR_line_MHz": 7.7}, "Pt": {"Vzz_1e21_V_per_m2": 3.3, "asymmetry": 0.0, "Vzz_axis": "along c"}}}, "structure": {"cell": {"a": 2.713, "c": 7.792}, "sites": [["Ru", "1a", 0, 0, 0], ["Rh", "1b", 0.5, 0.5, 0.2273], ["Pd", "1a", 0, 0, 0.4857], ["Pt", "1b", 0.5, 0.5, 0.7521]], "relaxed_in": "r²SCAN", "starting_structure": "a calculated one from the Alexandria database"}, "ground_state": {"method": "r²SCAN", "program": "our DFT code", "energy_above_hull_meV_per_atom": 15, "magnetic_order": "none"}, "notes_on_the_results": {"notes": ["By Löwdin's projections in our DFT code, Pt's d orbitals hold 8.89 electrons, and dxy + dx²−y² − (dxz + dyz)/2 − dz² is −0.02, with z along the axis of Vzz. These counts move charge from anions to cations, so they compare only between sites with like neighbours, and to about 0.03 electron. A positive imbalance makes Vzz more positive, but uneven p orbitals, which aren't counted, often outweigh it.", "The gradient at Pd and Pt is what is left of large parts that cancel. In our repeats of gradients over 0.3 × 10²¹ V/m² that passed our other checks, our DFT code's and VASP's sizes differed by over a quarter at 3 of 36 sites of Pd.", "At Ru, Rh and Pd, a coarser mesh of k-points may change the gradient by up to a quarter, or by 0.04 × 10²¹ V/m² where it is small."]}, "run_times": {"this_property": ["Our DFT code, r²SCAN single point with electric field gradients (4 atoms, 16,820 k-points): 3.7 min on 4 vCPUs (Intel Xeon).", "Our DFT code, r²SCAN single point with electric field gradients on a coarser k-mesh as a check (4 atoms, 6,776 k-points): 46 s on 4 vCPUs (Intel Xeon).", "Our DFT code, r²SCAN single point (4 atoms, 3,468 k-points): 34 s on 4 vCPUs (AMD EPYC).", "Together these used 20 vCPU-minutes."]}}